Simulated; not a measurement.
{"formula": "Sr2Ir4InSb3", "space_group": "P-4m2", "property": "surface energy and work function", "of": {"face": "(1 0 1)", "terminations": ["half a plane of Sr, with IrSb at 1.03 Å beneath it as cut", "half a plane of Sr, with IrIn at 1.03 Å beneath it as cut"]}, "method": {"name": "r²SCAN on a slab", "program": "dft", "known_error": "In our r²SCAN tests, work functions were 0.2 eV too low on average and up to 0.7 (37 faces of 16 crystals), and five elements' mean surface energies within 21% of measurement; compounds' are untested."}, "notes": ["The surface stress is rough: in our test on one face of a metal, it went from 0.8 to 1.9 N/m with the mesh and the thickness.", "The cut leaves half of one plane on each side, and a face that ends in a whole plane can have very different values.", "The cut breaks 13.2 Sr–Sb (3.41 to 3.54 Å), 11.3 Sr–Ir (3.40 to 3.55 Å), 5.7 Ir–Sb (2.66 to 2.67 Å), 5.7 Sr–In (3.54 Å), 3.8 In–Sb (3.15 Å), 3.8 Ir–Ir (3.15 Å) and 1.9 Ir–In (2.67 Å) bonds per nm², for the two new faces together.", "The slab's two sides differ, so its energy and stress are their means, and any pair of numbers is in the order of the terminations.", "The slab is bare and stoichiometric. A learned potential (PET-OMat) chose its cut and starting positions, from which r²SCAN relaxed it, with its middle held. A reconstruction may have been missed, and no other thickness was tried.", "The values leave out spin–orbit coupling."], "structure": {"cell": {"a": 4.455, "c": 11.033}, "sites": [["Sr", "2g", 0, 0.5, 0.2504], ["Ir", "1a", 0, 0, 0], ["Ir", "1b", 0.5, 0.5, 0], ["Ir", "2g", 0, 0.5, 0.6342], ["In", "1c", 0.5, 0.5, 0.5], ["Sb", "1d", 0, 0, 0.5], ["Sb", "2g", 0, 0.5, 0.8677]], "relaxed_in": "r²SCAN", "starting_structure": "a calculated one from the Alexandria database", "slab": {"atoms": 30, "thickness_A": 12.4, "surface_cell": {"a": 4.45, "b": 11.9, "gamma": 90.0}}}, "values": {"mean_surface_energy_J_per_m2": 0.94, "work_function_eV": [3.09, 3.1], "mean_tensile_surface_stress_averaged_over_directions_N_per_m": 1.9, "outer_atoms_move_out_from_slab_middle_A": [{"Sr": -0.22}, {"Sr": -0.21}]}, "ground_state": {"method": "r²SCAN", "program": "dft", "energy_above_hull_meV_per_atom": 27, "magnetic_order": "none"}, "notes_on_the_results": {"notes": ["Another cut of this face gives 1.0 J/m², as the mean of its two sides."]}, "run_times": {"this_property": ["The learned potential PET-OMat, first guess at the structure, which DFT may not use (10 atoms): 13 s on 4 vCPUs (AMD EPYC).", "The learned potential PET-OMat, screening and relaxations of candidate slabs, 3 runs (at most 112 atoms): from 39 s (1 face) to 4.8 min (13 faces) on 16 vCPUs (AMD EPYC), summing to 6.7 min.", "r²SCAN relaxation in a fixed cell, 4 runs (cell with vacuum): from 11 s (10 atoms, 81 k-points, 5 steps) to 3.8 min (30 atoms, 36 k-points, 6 steps) on 16 vCPUs, summing to 7.0 min.", "r²SCAN single point, 6 runs: from 24 s (10 atoms, 1,040 k-points) to 2.8 min (30 atoms, 65 k-points, cell with vacuum) on 16 vCPUs, summing to 8.1 min.", "r²SCAN single point (10 atoms, 169 k-points, cell with vacuum): 66 s on 4 vCPUs (Intel Xeon).", "Together these used 5.9 vCPU-hours.", "These runs were for 4 cuts of its faces together."]}}